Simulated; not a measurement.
{"formula": "Li3AgS2", "space_group": "Ibam", "property": "electric field gradients and quadrupole couplings", "method": {"name": "r²SCAN", "program": "dft", "known_error": "In our tests on 74 crystals, 83 quadrupole couplings of various elements lay typically 10% from the measured ones, and within 25% four times in five, though small ones can be far off."}, "notes": ["The gradients are for atoms at rest. Vzz is the tensor's principal value of largest size. A coupling is the size of eQVzz/h, for the isotope's tabulated quadrupole moment Q (Stone, IAEA, INDC(NDS)-0833, 2021). A site's number counts its element's sites in the structure's order.", "The remaining notes are on the crystal's structure and ground state.", "r²SCAN puts Cu's and Ag's filled d levels too high, so such a compound's gap is typically 0.6 to 1.1 eV too narrow, and can close."], "caution": "Some of these results are doubtful; see the notes after them.", "structure": {"cell": {"a": 5.875, "b": 11.633, "c": 6.054}, "sites": [["Li", "4a", 0, 0, 0.25], ["Li", "8g", 0, 0.2647, 0.25], ["Ag", "4d", 0.5, 0, 0], ["S", "8j", 0.2108, 0.1401, 0]], "relaxed_in": "r²SCAN", "starting_structure": "a calculated one, made by putting other elements into a structure from the Materials Project or the Crystallography Open Database and relaxing it with the learned potential PET-OMat"}, "values": {"sites": {"Li1": {"Vzz_1e21_V_per_m2": 0.062, "asymmetry": 0.81, "Vzz_axis": "along a", "isotope": "7Li", "quadrupole_coupling_size_MHz": 0.06, "highest_NQR_line_MHz": 0.033}, "Li2": {"Vzz_1e21_V_per_m2": -0.045, "asymmetry": 0.06, "Vzz_axis": "at 82° to its shortest bond (to S)", "isotope": "7Li", "quadrupole_coupling_size_MHz": 0.044, "highest_NQR_line_MHz": 0.022}, "Ag": {"Vzz_1e21_V_per_m2": -22.2, "asymmetry": 0.25}, "S": {"Vzz_1e21_V_per_m2": 6.0, "asymmetry": 0.15, "isotope": "33S", "quadrupole_coupling_size_MHz": 10.1, "highest_NQR_line_MHz": 5.06}}}, "ground_state": {"method": "r²SCAN", "program": "dft", "energy_above_hull_meV_per_atom": 8, "magnetic_order": "none"}, "notes_on_the_results": {"notes": ["Where the asymmetry is near 1, Vzz's sign and axis say little."]}, "run_times": {"this_property": ["r²SCAN single point with electric field gradients (12 atoms, 200 k-points): 8 s on 4 vCPUs (Intel Xeon)."]}}